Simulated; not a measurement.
{"formula": "Bi2Ge2Te5", "space_group": "R3m", "property": "orbital make-up of the electronic states", "method": {"name": "r²SCAN+rVV10, with Löwdin's projections of the states", "program": "our DFT code", "known_error": "In our tests on 61 crystals, our DFT code and VASP agreed within 0.05 eV on a centre and 1 point on a share nine times in ten, but another choice of orbitals often changes a share by 10 to 60% of itself, and typically moves a centre by 0.1 eV, or by 0.3 for an early metal's d and 0.7 for a metal's p."}, "notes": ["Our DFT code projects the states on free atoms' orbitals, made orthogonal by Löwdin's method, and our own script averages over energy, so counts and shares are approximate.", "A shell's centre is the mean energy of the middle 80% of its filled states, over all its element's atoms, and its marks are the means around their 10% and 90% points. Its count includes its share of the bonds, so a formally empty shell has one too.", "Energies are from the valence-band top, and states are counted down to −17 eV. A shell may have gaps between its marks, so its centre is a mean and needn't be a level. Weight in a distant band can pull a mark far out, and the centre too.", "The shares of the highest filled and the lowest empty state are means over any states that are degenerate with them. Those within 0.3 eV can differ, since a flatter band nearby can outweigh that state.", "The rest of the states lies in shells that aren't named, such as most elements' outer s, or in no orbital, as between the atoms.", "These states are calculated without spin–orbit coupling, which would split Bi 6p and Te 5p, and could mix or swap the make-up of the band edges.", "The remaining notes are on the crystal's structure and ground state.", "Without spin–orbit coupling, the gap in r²SCAN+rVV10 of a compound of Pb, Bi or Po can be far wider than the real one, as it is in PbTe and Bi₂Te₃.", "With spin–orbit coupling a gap in r²SCAN+rVV10 is usually too narrow, so it needn't be nearer the real one than the gap without."], "caution": "The crystal's structure or ground state is in some doubt; see the notes after the results.", "structure": {"cell": {"a": 4.264, "c": 54.364}, "sites": [["Bi", "3a", 0, 0, 0], ["Bi", "3a", 0, 0, 0.4108], ["Ge", "3a", 0, 0, 0.1944], ["Ge", "3a", 0, 0, 0.5936], ["Te", "3a", 0, 0, 0.1099], ["Te", "3a", 0, 0, 0.2999], ["Te", "3a", 0, 0, 0.5025], ["Te", "3a", 0, 0, 0.7045], ["Te", "3a", 0, 0, 0.9013]], "relaxed_in": "r²SCAN+rVV10", "starting_structure": "a calculated one from the Alexandria database"}, "values": {"filled_shells": {"Bi 6s": {"electrons_per_atom": 2.0, "centre_eV": -11.52, "lower_mark_eV": -13.7, "upper_mark_eV": -5.3}, "Bi 6p": {"electrons_per_atom": 2.6, "centre_eV": null, "lower_mark_eV": null, "upper_mark_eV": -2.2}, "Ge 4s": {"electrons_per_atom": 1.8, "centre_eV": -7.55, "lower_mark_eV": -11.3, "upper_mark_eV": -1.5}, "Ge 4p": {"electrons_per_atom": 2.2, "centre_eV": null, "lower_mark_eV": null, "upper_mark_eV": -1.2}, "Te 5s": {"electrons_per_atom": 1.8, "centre_eV": -11.46, "lower_mark_eV": -13.1, "upper_mark_eV": -7.4}, "Te 5p": {"electrons_per_atom": 4.2, "centre_eV": -3.0, "lower_mark_eV": -6.2, "upper_mark_eV": -1.2}}, "shares_within_0.3_eV_of_the_valence_band_top_percent": {"Te 5p": 59, "Ge 4s": 15, "Ge 4p": 11, "Bi 6p": 9, "Te 5s": 3, "the rest": 2}, "shares_within_0.3_eV_of_the_conduction_band_bottom_percent": {"Bi 6p": 46, "Te 5p": 26, "Ge 4p": 14, "Te 5s": 8, "Ge 4s": 2, "the rest": 5}, "shares_of_the_highest_filled_state_percent": {"Te 5p": 63, "Ge 4s": 16, "Bi 6p": 13, "Te 5s": 4, "Bi 6s": 1, "the rest": 3}, "shares_of_the_lowest_empty_state_percent": {"Bi 6p": 43, "Te 5p": 21, "Ge 4p": 17, "Te 5s": 13, "Ge 4s": 1, "the rest": 5}}, "ground_state": {"method": "r²SCAN+rVV10", "program": "our DFT code", "energy_above_hull_meV_per_atom": 48, "magnetic_order": "none"}, "notes_on_the_results": {"notes": ["Part of Bi 6p lies far down, among the s bands, which pull its lower mark down to −9.9 eV, and can pull its centre too, which comes out at −4.32 eV, so neither is given as a value.", "Part of Ge 4p lies far down, among the s bands, which pull its lower mark down to −10.2 eV, and can pull its centre too, which comes out at −3.68 eV, so neither is given as a value.", "The remaining notes are on the crystal's structure and ground state.", "Another structure of this formula, one from the Materials Project in space group P-3m1, lies 12 meV per atom below the crystal."]}, "run_times": {"this_property": ["Our DFT code, r²SCAN+rVV10 single point with density of states (9 atoms, 8×8×8 k-mesh, 15×15×15 k-mesh for the density of states): 78 s on 16 vCPUs (AMD EPYC)."]}}